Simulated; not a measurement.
{"formula": "Ag4HgGe2S7", "space_group": "Cc", "property": "piezoelectric response", "method": {"name": "r²SCAN, from the Berry phases and stresses of strained cells, the Born charges and the vibrations at Γ, at 0 K", "program": "dft", "known_error": "In our tests of r²SCAN on three crystals like wurtzite, d₃₃ was 2 to 20% from the measured one, and a soft crystal's coefficients, or those whose electrons' and atoms' parts largely cancel, can be much further off."}, "notes": ["The coefficients are the independent ones of one domain, in Voigt's notation, with x along a and y in the plane of a and b. e is for a held strain, and d for a free crystal.", "The values leave out spin–orbit coupling.", "The remaining notes are on the crystal's structure and ground state.", "r²SCAN puts Cu's and Ag's filled d levels too high, so such a compound's gap is typically 0.6 to 1.1 eV too narrow, and can close."], "structure": {"cell": {"a": 17.621, "b": 6.818, "c": 10.585, "beta": 92.79}, "sites": [["Ag", "4a", 0, 0.1067, 0], ["Ag", "4a", 0.0644, 0.2815, 0.3645], ["Ag", "4a", 0.2144, 0.3136, 0.0716], ["Ag", "4a", 0.2775, 0.1711, 0.4555], ["Hg", "4a", 0.4293, 0.1648, 0.186], ["Ge", "4a", 0.1385, 0.179, 0.7119], ["Ge", "4a", 0.3487, 0.3291, 0.7844], ["S", "4a", 0.0495, 0.3299, 0.8215], ["S", "4a", 0.1074, 0.1254, 0.1683], ["S", "4a", 0.1638, 0.3384, 0.5404], ["S", "4a", 0.2439, 0.1703, 0.8556], ["S", "4a", 0.3147, 0.3594, 0.2522], ["S", "4a", 0.3902, 0.1855, 0.6122], ["S", "4a", 0.4342, 0.2882, 0.9418]], "relaxed_in": "r²SCAN", "starting_structure": "a calculated one from the Materials Project"}, "values": {"largest_longitudinal_e_C_per_m2": 0.59, "largest_longitudinal_d_pC_per_N": 17.4, "largest_shear_d_pC_per_N": 31.5, "size_of_hydrostatic_d_pC_per_N": 7.2, "largest_longitudinal_g_mV_m_per_N": 123, "largest_thickness_coupling_k2_percent": 3.0, "largest_shear_thickness_coupling_k2_percent": 12.6, "largest_clamped_film_e31f_C_per_m2": 0.79, "largest_harvesting_figure_GPa": 5.0, "e_C_per_m2": {"e11": 0.0, "e12": -0.25, "e13": 0.16, "e15": 0.2, "e24": -0.19, "e26": -0.31, "e31": 0.23, "e32": -0.49, "e33": -0.15, "e35": 0.51}, "d_pC_per_N": {"d11": -0.5, "d12": -7.5, "d13": 5.5, "d15": 10.6, "d24": -13.2, "d26": -26.8, "d31": 8.3, "d32": -11.9, "d33": -3.2, "d35": 28.4}, "elastic_constants_GPa": {"C11": 79.6, "C12": 40.5, "C13": 48.3, "C22": 61.8, "C23": 39.8, "C33": 76.3, "C44": 14.1, "C55": 17.1, "C66": 11.6, "C15": 7.0, "C25": 1.4, "C35": 5.9, "C46": 0.3}}, "ground_state": {"method": "r²SCAN", "program": "dft", "energy_above_hull_meV_per_atom": 3, "magnetic_order": "none"}, "notes_on_the_results": {"notes": ["The longitudinal e is largest in size along (x, y, z) = (0.70, 0.00, 0.72), at +0.59 C/m². Of that, −0.60 comes from the electrons with the atoms held, and +1.19 from the atoms' shifts.", "A plate's most nearly longitudinal thickness vibration has a coupling k² of up to 3.0%, with the plate's normal along (x, y, z) = (0.69, 0.00, 0.72). Along it, the static permittivity with the cell held is 13.5, and the stiffness against stretching is 93 GPa. A shear thickness vibration's k² is up to 12.6%, with the normal along (x, y, z) = (0.13, 0.00, 0.99). Its motion is along (x, y, z) = (0.97, 0.00, −0.24), with an e of 0.55 C/m² in size and a stiffness at zero field of 16.6 GPa. The static permittivity along that normal is 14.5.", "In a film that its substrate holds in the plane, the transverse coefficient e₃₁,f, which is the charge on its faces for a stretch in the plane, is up to 0.79 C/m² in size, with the film's normal along (x, y, z) = (0.66, 0.00, 0.75). With that normal, e₃₁,f is −0.79 C/m² for a stretch along (x, y, z) = (0.00, 1.00, 0.00), against −0.70 for one across that. Of the −0.79, +0.53 comes from the electrons with the atoms held, and −1.32 from the atoms' shifts. The harvesting figure e₃₁,f²/ε is up to 5.0 GPa, with the normal along (x, y, z) = (0.70, 0.00, 0.72), where e₃₁,f is 0.78 C/m² in size and the film's relative permittivity is 14.0.", "In size, the largest longitudinal d is 17.4 pC/N, along (x, y, z) = (0.69, 0.00, 0.73). The largest voltage coefficient g of a plate with electrodes on its faces, which is d over the free crystal's permittivity, both along its normal, is 123 mV m/N, along (x, y, z) = (0.73, 0.00, 0.69). The largest shear coefficient of any cut is 31.5 pC/N in size, with the field along (x, y, z) = (0.18, 0.00, 0.98), and the shear in a plane that contains the field. The hydrostatic coefficient, which is the polarisation that an equal pressure on all sides gives, is 7.2 pC/N in size."]}, "run_times": {"this_property": ["r²SCAN DFPT Γ-point phonons, permittivity and Born charges with their ground state (28 atoms, 45 k-points, 144-point k-mesh for the density and further k-points of its own for the field's response): 14 min on 16 vCPUs (AMD EPYC).", "r²SCAN DFPT Γ-point phonons with their ground state (28 atoms, 162 k-points): 23 min on 16 vCPUs (AMD EPYC).", "r²SCAN single point with Berry-phase polarisation, 9 runs (28 atoms, 245 k-points): 6.4 to 15 min each on 16 vCPUs (AMD EPYC), summing to 80 min.", "Together these used 31 vCPU-hours."]}}